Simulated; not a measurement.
{"formula": "Cs2BaCeSe4", "space_group": "P2/m", "property": "refractive index and optical absorption", "method": {"name": "r²SCAN+rVV10 by independent particles, moved to HSE06's gap, without excitons, local fields, phonons or spin–orbit coupling", "program": "dft", "known_error": "In our tests on 54 crystals with direct gaps over 1.2 eV, it missed the refractive index measured below the gap by 3% on average, while Abbe numbers were about a quarter too high, and absorption near the edge was often only half the measured."}, "notes": ["The onsets share the error of HSE06's gap. In our three tests on gaps that end in an empty f level, HSE06 without spin–orbit coupling lay 0 to 1.1 eV above the measured optical gap.", "Coordinates of k are in the reciprocal axes of the conventional cell.", "The remaining notes are on the crystal's structure and ground state.", "r²SCAN leaves the 4f electron of trivalent Ce at the Fermi level, which can make an insulator a metal. A partly filled 4f shell has several states in r²SCAN, and a calculation can end in one that is up to 0.1 eV per atom above the lowest."], "caution": "Some of these results are doubtful; see the notes after them.", "structure": {"cell": {"a": 7.921, "b": 4.488, "c": 8.658, "beta": 107.26}, "sites": [["Cs", "1a", 0, 0, 0], ["Cs", "1e", 0.5, 0.5, 0], ["Ba", "1f", 0, 0.5, 0.5], ["Ce", "1g", 0.5, 0, 0.5], ["Se", "2m", 0.2704, 0, 0.6955], ["Se", "2n", 0.2976, 0.5, 0.3118]], "relaxed_in": "r²SCAN+rVV10", "starting_structure": "a calculated one from the Alexandria database"}, "values": {"refractive_index_at_long_wavelengths": 2.28, "electronic_permittivity": 5.2, "refractive_index_at_589_nm": 2.72, "refractive_index_at_589_nm_by_polarisation": {"at 34° from c": 2.51, "along b": 2.68, "at 17° from a": 2.97}, "birefringence_at_long_wavelengths": 0.19, "birefringence_at_589_nm": 0.466, "abbe_number": null, "onset_of_direct_absorption_at_1_per_μm_eV": 1.89, "onset_above_band_gap_eV": 0.31, "onset_of_direct_absorption_at_10_per_μm_eV": 2.25, "direct_absorption_at_589_nm_per_μm": 5.3, "efficiency_of_an_ideal_solar_cell_0.5_μm_thick_by_direct_absorption_percent": 20.4}, "ground_state": {"method": "r²SCAN+rVV10", "program": "dft", "energy_above_hull_meV_per_atom": 30, "magnetic_order": "none"}, "notes_on_the_results": {"notes": ["Every transition is moved up by 0.87 eV, which makes the least direct gap 1.72 eV, as in HSE06. The band gap in HSE06 is 1.57 eV, and without phonons nothing is absorbed between the two.", "The transition across r²SCAN+rVV10's least direct gap, at the zone-boundary point k = (0.5, 0, −0.5), is forbidden or nearly so: its Kane energy 2|p|²/m is under 0.01 eV. The first transition at that point whose mean Kane energy is 1 eV or more lies 2.64 eV higher.", "Some polarisation reaches 1 per μm at 1.85 eV, and at 2.06 eV all of them do, a spread of 0.21 eV. The first polarisation lies along b and the last at 28° from c, 90° apart.", "Up to 9 eV, the mean ε₂, smoothed by 0.1 eV, has peaks of 3.2 at 2.5 eV, 3.9 at 4.0 eV and 6.4 at 7.6 eV.", "Light of 589 nm lies above the direct gap, so the index there is the real part of a complex one, which we haven't tested and which can change fast with the wavelength. The mean index doesn't rise from 656 nm to 486, where it is 2.65 and 2.40, so it has no Abbe number.", "Sunlight (AM1.5G) offers 26.4 mA/cm² above the band gap of 1.57 eV, of which a film 500 nm thick on a mirror, with no reflection at its front, absorbs 17.5 by direct transitions. With only the radiative loss of a perfect absorber with that gap, a film's efficiency would be 20.4%. That is as uncertain as the absorption near the edge.", "The shift exceeds the gap that it corrects, so the strength of the absorption near the edge is uncertain. r²SCAN+rVV10 misplaces the f levels of Ce, so the transitions from or to them are unreliable.", "Spin–orbit coupling, which is left out, narrows the least direct gap by 0.09 eV, and may move the onsets by as much.", "The remaining notes are on the crystal's structure and ground state.", "At its size, the gap in r²SCAN+rVV10 is typically 20 to 40% too narrow, by our tests, and can be under half the real one.", "Its Ce comes out tetravalent, with no moment, which is doubtful in a compound without N, O, F or Cl: in our tests Ce was trivalent in all 30 such compounds that had a gap and a measured structure, though most of their formulas ask for that. So the real crystal, if it exists, may have moments on Ce, and then a narrower gap or none, whatever the method's usual error."]}, "run_times": {"this_property": ["HSE06 single point with band energies (8 atoms, 50 k-points, bands at 6 k-points): 3.4 min on 16 vCPUs (Intel Xeon).", "r²SCAN+rVV10 single point with independent-particle optics (8 atoms, 120 k-points, 60-point k-mesh for the optics, 120 bands, k·p interpolation between the k-points): 83 s on 4 vCPUs (Intel Xeon).", "r²SCAN+rVV10 single point with independent-particle optics (8 atoms, 120 k-points, 1 k-point for the optics, 32 empty bands): 65 s on 4 vCPUs (Intel Xeon).", "Together these used 64 vCPU-minutes."]}}